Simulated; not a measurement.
{"film": "amorphous La₂Si₂O₇", "guest": "Cs", "charge": "+1", "method": "Plane-wave PAW DFT in our DFT code, at Γ, in fixed periodic cells with one added atom of the guest. Many starts were proposed by a learned potential, and r²SCAN found every structure here, with a cutoff of 330 eV, coarse grids and a held total spin. Energies are single points at those structures, with a free spin and the program's search for lower electronic states, in r²SCAN, r²SCAN+rVV10 and PBEsol at 570 eV, and in HSE06 and DD-PBE0 at 510 eV. (The cutoffs are smooth, and the program's warnings quote their upper ends, 10% higher.) Another method may prefer another site, spin or path than r²SCAN's. DD-PBE0 is PBE0 with 1/ε∞ of exact exchange, here 0.31. A full shell with a wide gap was tested for a magnetic state only in r²SCAN. There is no spin–orbit coupling, and no thermal or zero-point term. A cell's highest filled and lowest empty Kohn–Sham levels are given where they lie at the guest, shifted for its images, which can put them outside the gap.", "cells": "The film is modelled by 6 periodic cells, with no surface, which were chosen from 8 for a low energy, a wide gap and few dangling bonds. First the learned potential PET-MAD-S 1.6 quenched them from the melt at a median rate of about 70 K/ps, with springs to keep hot anions from pairing. r²SCAN, in an earlier build of our DFT code, then aged each by keeping whichever of over 100 local disturbances lowered it, and r²SCAN+rVV10 relaxed it to zero stress. This record uses 2 of them.", "check_against_measurements": "This film and charge haven't been checked. In the method's main check, which it missed, singly charged ions' barriers in SiO₂ and As₂Se₃ were about a quarter too low. Six looser comparisons were from 56% too low to 31% too high, and four disputed or doubtful measurements were missed by factors of 2 to 9.", "known_errors": "Cells' barriers scatter by a median 21% of their mean. A missed chain leaves a barrier too high, and a missed site too low. Searched twice as hard from another seed, 11 barriers under 2.8 eV moved by a mean of 7% (37% at worst). Higher ones are usually too high: 11 moved by a mean of 12% (39% at worst), mostly downwards. The RPA, at r²SCAN's structures, differed from 113 full shells' barriers by a mean of 4%, and VASP's r²SCAN from 14 barriers by 1%. In cells four times as large, 9 barriers at charge +1 moved by a mean of 1.4%, and 3 other saddles weren't found again. Real films have rarer and deeper traps, and other defects, than a few small cells do.", "film_alone": {"atoms_in_a_cell": {"La": 20, "O": 70, "Si": 20}, "density_g_per_cm3": 4.71, "r²SCAN_permittivity_at_Γ_as_a_median_of_three_cells": {"static": 13.55, "optical": 3.24}, "gap_at_Γ_eV": {"r²SCAN": 4.78, "r²SCAN+rVV10": 4.72, "PBEsol": 4.19, "HSE06": 6.01, "DD-PBE0": 7.32}}, "definitions": "A cell's barrier is the highest top on the lowest chain of hops found that takes the guest from its lowest site to a site at least 10 Å away, and counts from the lowest site. The search, in r²SCAN, pulled the guest from the low sites in many directions, ran elastic bands between some of them, converged the saddles that mattered, and relaxed to both sides of each. The other methods were run only at the first site and r²SCAN's one or two highest tops, so they can miss their own highest. It's that atom's own barrier, with no field and no other defect. The charge is the whole cell's, and the barrier has no correction for its images. The film's strain energy is that of its atoms as they stand, with the guest taken away, over the untouched film. Its lasting change compares the last site with the first, each emptied and relaxed. Two of the film's atoms count as bonded up to 0.33 Å over their covalent radii's sum, unless both are Si, Ge, B or P and they share two or more N, O or C neighbours. A bond is listed as broken or made only if their distance also changes by over 0.5 Å, and a metal's contacts with metals, Si or Ge aren't listed.", "this_charge's_mean_energy_over_the_stablest_at_mid-gap_eV": {"r²SCAN": 0.0, "HSE06": 0.0}, "mean_barrier_eV": {"r²SCAN": 3.23, "r²SCAN+rVV10": 3.2, "PBEsol": 2.87, "HSE06": 3.25, "DD-PBE0": 3.23}, "methods_spread_percent_of_r²SCAN's": 12, "methods_agree_on_the_cells'_order": true, "rates": {"about": "log₁₀ of the rate a second of such a move, from each method's mean barrier, with an assumed prefactor of 10¹³ a second, no field, and the film and the charge unchanged. An error of 0.2 eV is 1.5 powers of ten at 400 °C.", "100 °C": {"r²SCAN": -30.6, "r²SCAN+rVV10": -30.2, "PBEsol": -25.8, "HSE06": -30.9, "DD-PBE0": -30.6, "r²SCAN's_slowest_and_fastest_cells": [-32.8, -28.5]}, "400 °C": {"r²SCAN": -11.2, "r²SCAN+rVV10": -11.0, "PBEsol": -8.5, "HSE06": -11.3, "DD-PBE0": -11.2, "r²SCAN's_slowest_and_fastest_cells": [-12.4, -10.0]}}, "by_cell": {"cell 1": {"search": "4 paths that a learned potential proposed, 250 pulls and 9 bands met 152 sites and 39 converged saddles, in 17,951 force calls, of which the last 1,564 gained little or nothing.", "barrier_eV": {"r²SCAN": 3.39, "r²SCAN+rVV10": 3.35, "PBEsol": 3.03, "HSE06": 3.44, "DD-PBE0": 3.42}, "r²SCAN": {"lowest_site": {"film's_bonds_changed": {"broken": {"La–O": 39}, "made": {"La–O": 42}}, "neighbours_Å": "O 2.81, O 2.85, O 2.89, O 3.15, O 3.29, O 3.30, O 3.43", "guest's_Bader_charge_e": 0.89, "cell's_moment_μB": 0, "film's_strain_energy_eV": 1.72, "atoms_within_3.6_Å_of_the_guest_xyz": "O -0.09 2.06 1.91; O 0.91 -2.66 0.44; O -0.26 -0.71 -2.79; O 2.82 1.35 -0.35; O 0.39 2.64 -1.93; O -2.98 0.79 -1.16; O -2.52 -1.93 -1.29"}, "highest_top": {"distance_from_the_lowest_site_Å": 2.5, "film's_bonds_changed_since_then": {"broken": {"La–O": 6}, "made": {"La–O": 8}}, "neighbours_Å": "O 2.61, O 2.69, O 2.76, O 2.97, O 3.09, O 3.10, O 3.20, La 3.27, O 3.30", "guest's_Bader_charge_e": 0.81, "cell's_moment_μB": 0, "film's_strain_energy_eV": 2.42, "atoms_within_3.6_Å_of_the_guest_xyz": "O -1.53 -0.85 -1.93; O 2.51 0.06 0.97; O -2.48 0.15 1.21; O 0.88 2.08 1.93; O 0.29 2.38 -1.95; O -1.10 -1.63 2.40; Si 2.36 1.63 1.32; Si -2.44 -1.46 1.47; O -2.19 -2.34 0.11; La -0.86 0.85 3.04; O 2.29 0.80 -2.24; La 2.96 -1.41 -0.73; Si -1.95 -2.33 -1.51; O 2.37 2.43 -0.12; Si 1.89 2.30 -1.66; La -0.11 0.30 -3.44"}, "hops": [{"top_eV": 2.76, "neighbours_at_the_top_Å": "O 2.71, O 2.79, O 2.82, O 2.82, O 2.99, O 3.07, La 3.08, O 3.10, O 3.11, O 3.63", "next_site_eV": 2.0, "neighbours_there_Å": "O 2.66, O 2.73, O 2.86, O 2.90, O 3.12, O 3.14, La 3.21, O 3.38, O 3.52, O 3.60, O 3.66", "guest_moves_Å": 1.9, "film's_largest_move_Å": 4.2, "lesser_sites_passed": 1}, {"top_eV": 3.39, "neighbours_at_the_top_Å": "O 2.61, O 2.69, O 2.76, O 2.97, O 3.09, O 3.10, O 3.20, La 3.27, O 3.30", "next_site_eV": 2.36, "neighbours_there_Å": "O 2.69, O 2.79, O 2.93, O 2.96, O 2.96, O 3.03, O 3.08, O 3.29, La 3.47", "guest_moves_Å": 4.3, "film's_largest_move_Å": 1.1}, {"top_eV": 2.64, "neighbours_at_the_top_Å": "O 2.78, O 2.79, O 2.91, O 2.95, O 2.96, O 3.09, O 3.10, O 3.34, O 3.39, O 3.47, O 3.60", "next_site_eV": 2.28, "neighbours_there_Å": "O 2.73, O 2.80, O 2.91, O 2.91, O 2.96, O 2.98, O 3.10, O 3.35, O 3.38, O 3.44", "guest_moves_Å": 1.4, "film's_largest_move_Å": 1.7, "lesser_sites_passed": 1}, {"top_eV": 3.25, "neighbours_at_the_top_Å": "O 2.70, O 2.84, O 2.94, O 3.00, O 3.07, O 3.12, O 3.21, O 3.23, O 3.44, O 3.47, La 3.58", "next_site_eV": 2.32, "neighbours_there_Å": "O 2.78, O 2.93, O 2.97, O 2.97, O 3.03, O 3.05, O 3.13, O 3.15, O 3.33, O 3.42, La 3.49, La 3.50, La 3.54, La 3.54", "guest_moves_Å": 0.2, "film's_largest_move_Å": 1.7, "lesser_sites_passed": 4}, {"top_eV": 3.09, "neighbours_at_the_top_Å": "O 2.67, O 2.89, O 2.89, O 2.96, O 3.14, O 3.25, La 3.29, O 3.35, O 3.54, O 3.66", "next_site_eV": 2.01, "neighbours_there_Å": "O 2.66, O 2.80, O 2.95, O 2.96, O 2.96, O 3.01, O 3.48, O 3.52", "guest_moves_Å": 4.0, "film's_largest_move_Å": 1.4}, {"top_eV": 3.11, "neighbours_at_the_top_Å": "O 2.54, O 2.88, O 2.98, O 3.05, La 3.11, O 3.26, O 3.30, O 3.37, O 3.39, La 3.41", "next_site_eV": 0.84, "neighbours_there_Å": "O 2.92, O 2.96, O 2.98, O 3.02, O 3.19, O 3.20, O 3.23, O 3.58", "guest_moves_Å": 5.3, "film's_largest_move_Å": 1.5, "lesser_sites_passed": 1}], "film's_bonds_changed_at_the_end": {"broken": {"La–O": 24}, "made": {"La–O": 25}}, "lasting_change_in_the_film_eV": 0.15}}, "cell 2": {"search": "3 paths that a learned potential proposed, 149 pulls and 8 bands met 89 sites and 27 converged saddles, in 9,012 force calls, of which the last 4,849 gained little or nothing.", "barrier_eV": {"r²SCAN": 3.07, "r²SCAN+rVV10": 3.05, "PBEsol": 2.7, "HSE06": 3.06, "DD-PBE0": 3.05}, "r²SCAN": {"lowest_site": {"film's_bonds_changed": {"broken": {"La–O": 2}, "made": {"La–O": 2}}, "neighbours_Å": "O 2.79, O 2.89, O 2.90, O 2.92, O 3.00, O 3.02, O 3.13, O 3.18, O 3.21, O 3.34", "guest's_Bader_charge_e": 0.84, "cell's_moment_μB": 0, "film's_strain_energy_eV": 0.99, "atoms_within_3.6_Å_of_the_guest_xyz": "O 0.21 -0.60 -2.71; O 0.85 1.46 2.35; O -2.34 0.39 -1.66; O 2.57 -1.34 0.36; O -0.53 -1.05 2.76; O -2.49 -1.71 0.06; O -1.42 2.44 1.37; O -0.57 2.27 -2.15; O 2.89 0.88 -1.07; Si 0.21 2.83 1.75; O 1.02 3.16 0.40; Si -3.26 -0.80 -1.02; Si -2.14 1.98 -2.04; Si 3.42 -0.62 -0.75; La 2.39 -0.32 2.65"}, "highest_top": {"distance_from_the_lowest_site_Å": 12.0, "film's_bonds_changed_since_then": {"broken": {"La–O": 17}, "made": {"La–O": 19}}, "neighbours_Å": "O 2.47, O 2.78, O 2.86, O 2.90, O 2.96, O 3.05, La 3.21", "guest's_Bader_charge_e": 0.83, "cell's_moment_μB": 0, "highest_filled_level": {"over_the_film's_valence_edge_eV": 0.25, "share_on_the_guest": 0.09}, "film's_strain_energy_eV": 3.32, "atoms_within_3.6_Å_of_the_guest_xyz": "O -1.38 -0.41 -2.01; O 0.57 -0.18 2.72; O -2.52 -0.14 1.34; O 2.44 -0.57 -1.46; O 2.49 0.96 1.30; O -0.68 -2.43 1.72; Si 0.61 -1.86 2.44; La 2.40 1.97 -0.82; Si 1.80 0.92 2.74; La -3.30 0.13 -1.06; O 2.01 -2.20 1.78"}, "hops": [{"top_eV": 2.0, "top_is": "the highest point of a pull or a band, as no saddle converged", "neighbours_at_the_top_Å": "O 2.51, O 2.62, O 2.85, O 3.02, O 3.13, O 3.19, O 3.23, O 3.45, La 3.69", "next_site_eV": 1.03, "neighbours_there_Å": "O 2.59, O 2.85, O 2.91, O 2.96, O 2.97, O 3.00, O 3.07, La 3.25, O 3.36, La 3.48", "guest_moves_Å": 4.8, "film's_largest_move_Å": 2.1}, {"top_eV": 2.72, "neighbours_at_the_top_Å": "O 2.60, O 2.68, O 2.79, O 2.99, La 3.09, O 3.11, O 3.12, O 3.20, O 3.39, O 3.69", "next_site_eV": 1.79, "neighbours_there_Å": "O 2.74, O 2.78, O 2.80, O 2.85, O 2.91, Si 2.97, O 3.01, O 3.03, La 3.20, O 3.26, O 3.48, La 3.54", "guest_moves_Å": 3.0, "film's_largest_move_Å": 1.9, "lesser_sites_passed": 1}, {"top_eV": 2.16, "neighbours_at_the_top_Å": "O 2.71, O 2.73, O 2.77, O 2.80, O 2.84, O 3.02, O 3.15, O 3.27, O 3.29, La 3.31", "next_site_eV": 1.77, "neighbours_there_Å": "O 2.66, O 2.71, O 2.73, O 2.85, O 2.91, O 3.01, O 3.07, O 3.10, La 3.26, O 3.45", "guest_moves_Å": 0.8, "film's_largest_move_Å": 2.0}, {"top_eV": 3.07, "neighbours_at_the_top_Å": "O 2.47, O 2.78, O 2.86, O 2.90, O 2.96, O 3.05, La 3.21", "next_site_eV": 2.18, "neighbours_there_Å": "O 2.71, O 2.74, O 2.81, O 2.84, O 3.07, O 3.10, O 3.20, O 3.28, O 3.33, O 3.48, O 3.62", "guest_moves_Å": 5.2, "film's_largest_move_Å": 0.9, "lesser_sites_passed": 2}], "film's_bonds_changed_at_the_end": {"broken": {"La–O": 19}, "made": {"La–O": 19}}, "lasting_change_in_the_film_eV": 0.41}}}, "doubts": ["Some of these results are doubtful; see the notes after them."], "notes_on_the_results": {"doubts": ["The search in cell 1 was still finding lower chains or sites near its end."]}, "run_times": ["further relaxations at one charge, in r²SCAN at the searches' cutoff, in our DFT code, 2 runs (111 atoms): 72 to 86 s each on one H100.", "a stretch of the search for hops, in r²SCAN at the searches' cutoff, in our DFT code, 4 runs (111 atoms): 357 to 1,612 s each on one H100.", "searches for saddles and their ends with a learned potential, and not DFT, 4 runs (111 atoms): 206 to 767 s each on one shared H100.", "saddles from proposed paths, in r²SCAN at the searches' cutoff, in our DFT code, 2 runs (111 atoms): 127 to 131 s each on one H100.", "single points in r²SCAN, with the search for lower states, in our DFT code, 8 runs (110 to 111 atoms): 141 to 554 s each on 8 vCPUs (AMD EPYC 9755).", "single points in r²SCAN, then r²SCAN+rVV10, then PBEsol, with the search for lower states, in our DFT code, 5 runs (111 atoms): 110 to 156 s each on 8 vCPUs (AMD EPYC 9755).", "single points in HSE06, then DD-PBE0, with the search for lower states, in our DFT code, 5 runs (111 atoms): 16 s each on one H100.", "relaxations of the film with the guest taken out, in r²SCAN at the searches' cutoff, in our DFT code, 2 runs (110 atoms): 268 to 390 s each on 4 vCPUs (AMD EPYC 9755)."]}